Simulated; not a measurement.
{"formula": "C9H4S4", "space_group": "C2/c", "property": "band gap", "method": {"name": "HSE06, without phonons or spin–orbit coupling, but for the values that name the coupling", "program": "dft", "known_error": ""}, "notes": ["HSE06's band edges were sought on its k-mesh, at points where the ground state's bands lie at or near their edges, and where its own levels pointed to a narrower gap. So a place that symmetry doesn't fix is usually taken from those bands, and is only rough.", "Coordinates of k are in the reciprocal axes of the conventional cell."], "structure": {"cell": {"a": 22.741, "b": 3.93, "c": 20.86, "beta": 104.09}, "sites": [["C", "8f", 0.0338, 0.1541, 0.4414], ["C", "8f", 0.0414, -0.0099, 0.3853], ["C", "8f", 0.0833, 0.2179, 0.4947], ["C", "8f", 0.0995, 0.1123, 0.8821], ["C", "8f", 0.1196, 0.2847, 0.8309], ["C", "8f", 0.1416, 0.1245, 0.4923], ["C", "8f", 0.1433, 0.4182, 0.2283], ["C", "8f", 0.1494, 0.04, 0.9359], ["C", "8f", 0.1811, 0.3346, 0.8455], ["H", "8f", 0.0112, 0.2323, 0.0562], ["H", "8f", 0.0026, 0.0596, 0.8444], ["H", "8f", 0.0767, 0.3436, 0.5387], ["H", "8f", 0.1798, 0.18, 0.5334], ["S", "8f", 0.0807, 0.4338, 0.7543], ["S", "8f", 0.1388, 0.25, 0.1548], ["S", "8f", 0.2115, 0.4679, 0.2877], ["S", "8f", 0.2183, 0.1766, 0.9217]], "relaxed_in": "r²SCAN+rVV10", "starting_structure": "a measured one from the Crystallography Open Database"}, "values": {"band_gap_eV": 2.71, "gap_type": "direct", "valence_top_at": "near k = (1, 0.48, 0)", "conduction_bottom_at": "near k = (1, 0.48, 0)", "least_direct_gap_eV": 2.71, "band_gap_with_spin_orbit_eV": 2.71}, "ground_state": {"method": "r²SCAN+rVV10", "program": "dft", "energy_above_hull_meV_per_atom": 206, "band_gap_eV": 2.11, "magnetic_order": "none"}, "notes_on_the_results": {"notes": ["The conduction bands are as low at the zone-boundary point k = (0.5, 0.5, 0), to within 0.01 eV.", "Spin–orbit coupling doesn't change the gap in r²SCAN on this structure, and so is taken not to change HSE06's."]}, "run_times": {"this_property": ["HSE06 single point with band energies (68 atoms, 12 k-points, bands at 5 k-points): 41 s on 32 vCPUs (AMD EPYC).", "r²SCAN single point, 2 runs (68 atoms): 6 s (12 k-points) and 11 s (60 k-points) on 16 vCPUs (AMD EPYC).", "r²SCAN single point with band energies, 2 runs (68 atoms, 12 k-points): 12 s (bands at 18 k-points) and 23 s (bands at 47 k-points) on 16 vCPUs (AMD EPYC).", "r²SCAN+SOC single point with band energies (68 atoms, 12 k-points, with a search for the band edges over many further k-points): 41 s on 16 vCPUs (AMD EPYC).", "Together these used 47 vCPU-minutes.", "Of these, the runs added for a study of the band edges with spin–orbit coupling (methods run: r²SCAN, r²SCAN+SOC) used 25 vCPU-minutes.", "A calculation may also rest on runs that weren't added for it."]}}